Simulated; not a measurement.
{"formula": "FrRbAt2O6", "space_group": "Pm", "property": "refractive index and optical absorption", "method": {"name": "r²SCAN with spin–orbit coupling, by independent particles, with the shift that would give HSE06's gap without the coupling, and without excitons, local fields or phonons", "program": "dft", "known_error": "In our tests it missed 15 measured gaps of compounds of Tl, Pb or Bi by 0.4 eV on average, mostly too low, and eight refractive indices were 4% too high."}, "notes": ["Each transition is smeared by 0.1 eV, which limits how well an onset is placed.", "The remaining notes are on the crystal's structure and ground state.", "Nearly all the compounds of At and Fr from which the hull is built are copies of like elements' compounds, so a missing competing phase is likelier than usual.", "Spin–orbit coupling, left out unless a result names it, is strong in At. In our r²SCAN tests it raised four astatides' formation energies by 0.2 eV per At atom, lowered KAtF₄'s by as much, and narrowed the astatides' gaps by up to 0.9 eV.", "The gap in r²SCAN is typically 20 to 30% too narrow, by our tests.", "With spin–orbit coupling a gap in r²SCAN is usually too narrow, so it needn't be nearer the real one than the gap without."], "caution": "Some of these results are doubtful; see the notes after them.", "structure": {"cell": {"a": 4.526, "b": 6.502, "c": 6.501, "beta": 90.31}, "sites": [["Fr", "1a", 0, 0, 0], ["Rb", "1b", -0.0018, 0.5, 0.5058], ["At", "1a", 0.5158, 0, 0.5135], ["At", "1b", 0.4829, 0.5, 0.0182], ["O", "1a", 0.945, 0, 0.4902], ["O", "1b", 0.0542, 0.5, 0.9873], ["O", "2c", 0.494, 0.2273, 0.7074], ["O", "2c", 0.5039, 0.2807, 0.2197]], "relaxed_in": "r²SCAN", "starting_structure": "a guess, made by putting other elements into another crystal's structure, with its cell estimated from like compounds, by learned potentials and a fit to DFT's volumes"}, "values": {"refractive_index_at_long_wavelengths": 2.17, "electronic_permittivity": 4.71, "refractive_index_at_589_nm": 2.4, "refractive_index_at_589_nm_by_polarisation": {"along c": 2.25, "along a": 2.41, "along b": 2.54}, "birefringence_at_long_wavelengths": 0.16, "birefringence_at_589_nm": 0.285, "abbe_number": null, "onset_of_direct_absorption_at_1_per_μm_eV": 2.11, "onset_above_band_gap_eV": 0.01, "onset_of_direct_absorption_at_10_per_μm_eV": 3.18, "direct_absorption_at_589_nm_per_μm": 0.97, "efficiency_of_an_ideal_solar_cell_0.5_μm_thick_by_direct_absorption_percent": 19.3}, "ground_state": {"method": "r²SCAN", "program": "dft", "energy_above_hull_meV_per_atom": 10, "magnetic_order": "none"}, "notes_on_the_results": {"notes": ["Every transition is moved up by 0.56 eV, which without the coupling would make the least direct gap 2.99 eV, as in HSE06. The coupling narrows r²SCAN's least direct gap by 0.89 eV, to 1.54 eV, which the shift makes 2.10 eV. It narrows r²SCAN's band gap by 0.89 eV, and the same change turns the 2.99 eV in HSE06 into 2.10 eV.", "The absorption at 589 nm is rough: near that height above the edge, a sum on this k-mesh without the coupling is up to 90% off the converged absorption. The absorption that is given below without the coupling is the converged one.", "The polarisations' onsets lie close together: their spread, from where one reaches 1 per μm to where all do, is 0.05 eV.", "Up to 9 eV, the mean ε₂, smoothed by 0.1 eV, has a peak of 4.1 at 5.2 eV.", "Light of 589 nm lies above the direct gap, so the index there is the real part of a complex one, which we haven't tested and which can change fast with the wavelength. The mean index rises by 0.1085 from 656 to 486 nm, for an Abbe number of 12.9, which doesn't count, since the crystal absorbs at or near those wavelengths.", "Sunlight (AM1.5G) offers 12.5 mA/cm² above the band gap of 2.10 eV, of which a film 500 nm thick on a mirror, with no reflection at its front, absorbs 11.6. With only the radiative loss of a perfect absorber with that gap, a film's efficiency would be 19.3%.", "Without the coupling, by the same functional and shift, absorption would reach 1 per μm at 3.09 eV, which is 0.10 eV above its band gap of 2.99 eV; the spread between polarisations would be 0.20 eV; the index at 589 nm would be 2.22; the Abbe number would be 13.0; a film's efficiency would be 3.9%."]}, "run_times": {"this_property": ["r²SCAN single point (10 atoms, 48 k-points): 18 s on 4 vCPUs (Intel Xeon).", "HSE06 single point with band energies (10 atoms, 54 k-points, bands at 1 k-point): 31 s on 16 vCPUs (Intel Xeon).", "r²SCAN+SOC single point with band energies (10 atoms, 48 k-points, with a search for the band edges over many further k-points): 3.7 min on 16 vCPUs (Intel Xeon).", "r²SCAN+SOC single point with independent-particle optics (10 atoms, 72 k-points, 1,944-point k-mesh for the optics, 76 empty bands): 38 min on 16 vCPUs (AMD EPYC).", "r²SCAN single point with independent-particle optics (10 atoms, 72 k-points, 1,944-point k-mesh for the optics, 38 empty bands): 2.4 min on 16 vCPUs (AMD EPYC).", "r²SCAN single point with independent-particle optics (10 atoms, 90 k-points, 38 empty bands, k·p interpolation between the k-points): 9.5 min on 4 vCPUs (Intel Xeon).", "Together these used 13 vCPU-hours."]}}